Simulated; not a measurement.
{"formula": "Mn3Sn", "space_group": "Cmcm", "property": "sound speeds, the Debye temperature, and rough estimates of the thermal conductivity", "method": {"name": "Christoffel's equation for sound, starting from the crystal as relaxed in SCAN", "program": "VASP 6.6.1", "run_in": "SCAN", "by_quantity": ["Debye temperature, longitudinal speed of sound, transverse speed of sound: SCAN, from the elastic constants"], "in_general": "The elastic constants, from strained cells in the ground state's own method, give the speeds and the Debye temperature. Cahill's model gives the conductivity of a glass, and Slack's formula a rough one for the crystal, with no scattering calculated and the anharmonicity guessed from Poisson's ratio. In our test on 51 measured crystals, with r²SCAN's elastic constants, Slack's was typically off by a factor of 2.6, either way. The ground state's own program gives the stresses. Our own scripts fit the elastic constants to them, and apply the published formulas.", "caveats": ["Real crystals have a little extra Mn on the Sn sites. This is the ideal Mn₃Sn."]}, "values": {"longitudinal_sound_speed_of_a_polycrystal_in_km/s": 3.85, "shear_sound_speed_of_a_polycrystal_in_km/s": 2.55, "Debye_mean_of_the_sound_speeds_in_km/s": 2.79, "highest_sound_speed_in_any_direction_in_km/s": 4.62, "lowest_sound_speed_in_any_direction_in_km/s": 2.29, "acoustic_impedance_of_a_polycrystal_in_MRayl": 28.4, "Debye_temperature_from_the_elastic_constants_in_K": 330, "least_lattice_thermal_conductivity_at_300_K_by_Cahill's_model_in_W/(m_K)": 0.74, "lattice_thermal_conductivity_at_300_K_by_Slack's_formula_in_W/(m_K)": null}, "structure": {"cell": {"a": 5.723, "b": 9.759, "c": 4.562}, "sites": [["Mn", "4c", 0, 0.1476, 0.25], ["Mn", "8g", 0.2422, 0.9104, 0.25], ["Sn", "4c", 0, 0.6613, 0.25]], "relaxed_in": "SCAN", "starting_structure": "a measured one from the Crystallography Open Database"}, "notes_on_the_results": {"notes": ["Sound, from the elastic constants by VASP's SCAN: in a polycrystal 3.85 km/s lengthwise and 2.55 in shear, from a bulk modulus of 45.3 GPa, a shear modulus of 48.2 GPa and a density of 7.39 g/cm³. Its acoustic impedance is 28.4 MRayl.", "The three waves' speeds in km/s are 3.27, 2.76 and 2.66 along a; 3.78, 2.66 and 2.39 along b; 4.62, 2.76 and 2.39 along c. Over all directions they range from 2.29 to 4.62.", "Debye temperature: 330 K, from a mean speed of 2.79 km/s, which is over the single crystal's directions and weights the slowest waves most.", "Cahill's model gives 0.74 W/(m K) at 300 K for the conductivity that its lattice would have as a glass, which is roughly the least that it could have.", "In SCAN it is a metal, whose electrons carry and scatter heat, so Slack's estimate is left out."], "on_the_method": {"caveats": ["Its ground state is ferrimagnetic by opposed spins, unequal in size or number, on sites that are all alike in the starting structure."]}}, "run_times": {"this_calculation": ["The learned potential PET-OMat, finite-difference Hessian to precondition DFT's relaxation, 7 runs (8 atoms): 11 to 12 s each on 4 vCPUs (AMD EPYC), summing to 79 s.", "VASP, SCAN relaxation in a fixed cell for the elastic constants, 7 runs (8 atoms, 2,160 k-points, spin-polarised): from 69 min (3 steps) to 8.0 h (7 steps) on 32 vCPUs, summing to 31 h.", "Together these used 1006 vCPU-hours."]}}